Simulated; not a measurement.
{"formula": "CaHf4S8", "space_group": "R-3m", "property": "optical response and colour of a metal", "method": {"name": "r²SCAN", "program": "dft", "known_error": "In our tests on 21 metals, its reflectance near 633 nm missed the measured one by 4 percentage points in the median, but by 19 to 28 in copper, TiN and AuAl₂, and in an earlier test by 38 in VN."}, "notes": ["The spectrum is that of independent particles, without local fields or spin–orbit coupling. The free electrons' damping isn't calculated, but taken as 0.1 eV. The transitions between bands are smeared by 0.1 eV, and their lifetimes, which would smooth peaks and dips, are left out.", "A reflectance is a flat surface's at normal incidence, and the colour is that of its mirror reflection in daylight. They and ε are means over polarisations. The film is free-standing and has that mean ε, and the sunlight is AM1.5G. The sphere is far smaller than the wavelength, and a value for a range is a mean over photon energy.", "The lowest plasmon is taken as the first energy at which ε₁ rises through zero with an ε₂ under 2, or under 5 if that zero is sharp. The strongest peak of energy loss can lie far higher."], "values": {"unscreened_plasma_energy_of_free_electrons_eV": 3.13, "least_unscreened_plasma_energy_over_polarisations_eV": 1.34, "polarisation_of_plasmon_and_onset": "across c", "lowest_plasmon_eV": 1.51, "interband_onset_eV": null, "width_of_clear_window_above_plasmon_eV": 1.1, "reflectance_percent": {"450 nm": 31, "550 nm": 19, "633 nm": 13, "650 nm": 12}, "permittivity_at_633_nm": {"ε1": 4.7, "ε2": 0.18}, "interband_ε2": {"0.5 eV": 8.6, "0.75 eV": 1.4, "1 eV": 0.41, "1.25 eV": 0.11, "1.5 eV": 0.05, "2 eV": 0.05, "3 eV": 10, "5 eV": 3.0}, "colour_CIELAB": {"L*": 50, "a*": 1, "b*": -20, "C*": 20}, "sunlight_absorbed_by_an_opaque_piece_percent": 66, "daylight_through_a_10_nm_film_percent": 89, "width_of_hyperbolic_range_eV": 0.82, "absorption_of_a_small_sphere_in_water_um2_per_um3": {"400 to 700 nm": 3.0, "700 to 1350 nm": 17}, "mean_interband_ε2_from_800_to_2500_nm": 1.3}, "structure": {"cell": {"a": 7.223, "c": 19.947}, "sites": [["Ca", "3a", 0, 0, 0], ["Hf", "3b", 0, 0, 0.5], ["Hf", "9d", 0.5, 0, 0.5], ["S", "6c", 0, 0, 0.2396], ["S", "18h", 0.1651, 0.8349, 0.5749]], "relaxed_in": "r²SCAN", "starting_structure": "a calculated one from the Alexandria database"}, "ground_state": {"method": "r²SCAN", "program": "dft", "energy_above_hull_meV_per_atom": 0, "magnetic_order": "none"}, "notes_on_the_results": {"notes": ["The free electrons' plasma energy is 3.13 eV (3.7 across c and 1.3 along c). The plasmon is given for light polarised across c, where the crystal conducts best. With the transitions between bands, the lowest plasmon lies at 1.51 eV, where that polarisation's ε₁ rises through zero and ε₂, with the free electrons' part, is 0.43. By axis, the lowest plasmons are: 1.51 eV across c and 0.57 eV along c.", "Up to 8 eV, the mean ε₂ of the transitions between bands has local peaks of 9.8 at 3.0 eV and 9.0 at 7.0 eV. For light polarised across c, the ε₂ of the transitions between bands is already over 1 at 0.3 eV, the lowest energy that is looked at, so no onset is given. But it falls under 1 higher up. Counting only energies below 5 eV, it stays there longest from 0.88 eV, and that stretch ends at 2.61 eV. It stays under 1 from the plasmon up to 2.61 eV, which is a clear window of 1.10 eV.", "At 633 nm, depending on the polarisation, it reflects 11% across c and 19% along c, a contrast of 8 points.", "Between 0.5 and 5 eV, a small sphere of it in water absorbs with its most prominent peak at 1.27 eV, where its cross-section for each volume is 112 μm² per μm³ and ε is −3.4 + 0.79i for the polarisation that absorbs most. The sphere's plasmon needs ε₁ near −3.5 and a small ε₂.", "From 0.64 eV to 1.46 eV the crystal is hyperbolic: ε₁ is negative for one polarisation and positive for another, and in both larger in size than ε₂. The loss matters least at 1.00 eV, where ε is −10 + 1.9i across c and 4.2 + 0.30i along c. Its lower end is set by the positive ε₁, and just beyond it ε is 1.1 + 1.2i along c. Its upper end is set by the negative ε₁, and just beyond it ε is −0.42 + 0.46i across c."]}, "run_times": {"this_property": ["r²SCAN single point with independent-particle optics (13 atoms, 6×6×6 k-mesh, 193 bands, k·p interpolation between the k-points): 2.6 min on 4 vCPUs (AMD EPYC)."]}}